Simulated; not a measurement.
{"formula": "NaAcF4", "space_group": "P4/mmm", "property": "electric field gradients and quadrupole couplings", "method": {"name": "r²SCAN", "program": "dft", "known_error": "In our tests on 74 crystals, 83 quadrupole couplings of various elements lay typically 10% from the measured ones, and within 25% four times in five, though small ones can be far off."}, "notes": ["The gradients are for atoms at rest. Vzz is the tensor's principal value of largest size. A coupling is the size of eQVzz/h, for the isotope's tabulated quadrupole moment Q (Stone, IAEA, INDC(NDS)-0833, 2021).", "We haven't compared a gradient at Ac with measurement, so the known error doesn't cover it.", "The values leave out spin–orbit coupling.", "The remaining notes are on the crystal's structure and ground state.", "The gap of a halide in r²SCAN is typically 25 to 35% too narrow, by our tests."], "caution": "Some of these results are doubtful; see the notes after them.", "structure": {"cell": {"a": 4.149, "c": 5.65}, "sites": [["Na", "1a", 0, 0, 0], ["Ac", "1d", 0.5, 0.5, 0.5], ["F", "4i", 0, 0.5, 0.2529]], "relaxed_in": "r²SCAN", "starting_structure": "a calculated one from the Alexandria database"}, "values": {"sites": {"Na": {"Vzz_1e21_V_per_m2": 0.26, "asymmetry": 0.0, "Vzz_axis": "along c", "isotope": "23Na", "quadrupole_coupling_size_MHz": 0.643, "highest_NQR_line_MHz": 0.321}, "Ac": {"Vzz_1e21_V_per_m2": 5.94, "asymmetry": 0.0}, "F": {"Vzz_1e21_V_per_m2": -0.55, "asymmetry": 0.94}}}, "ground_state": {"method": "r²SCAN", "program": "dft", "energy_above_hull_meV_per_atom": 65, "magnetic_order": "none"}, "notes_on_the_results": {"notes": ["Where the asymmetry is near 1, Vzz's sign and axis say little.", "The remaining notes are on the crystal's structure and ground state.", "Another structure of this formula, one built by analogy with a form of NaYF₄, in space group P3, lies 32 meV per atom below the crystal."]}, "run_times": {"this_property": ["r²SCAN single point with electric field gradients (6 atoms, 392 k-points): 8 s on 4 vCPUs (Intel Xeon)."]}}